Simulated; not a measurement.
{"formula": "Ba5Re3O15Cl", "space_group": "P6_3cm", "property": "lattice thermal conductivity", "of": {"temperature_K": 300}, "method": {"name": "the phonons' Boltzmann equation with three-phonon, four-phonon and isotope scattering, and wave-like tunnelling between branches, on forces from r²SCAN", "program": "The DFT code, phono3py 4.13 and FourPhonon 1.3, with our own scripts for the force constants", "known_error": "In our test of r²SCAN near 300 K on 44 crystals that are bonded in three dimensions, it lay typically 13% above single crystals' measured values and 50% above polycrystals', and one in ten was off by a factor of 2."}, "notes": ["The crystal is taken as perfectly ordered, and any mixing of its elements on one kind of site, as in a solid solution, would usually lower the conductivity, and greatly if their masses differ widely.", "The conductivity is a mean over directions, for the perfect lattice as it is at 0 K, whether or not that survives to this temperature.", "The force constants were fitted to the forces in 30 randomly displaced supercells, with Born charges found by perturbation theory with r²SCAN.", "The strongest bonds set the cubic forces' share, which says little of a loosely held atom.", "The carriers' medians are weighted by the heat that each mode carries, and that of the free path needn't be the product of the other two. These medians follow whichever modes still carry the heat, so more scattering can raise them.", "Branches are counted from the lowest at each wavevector.", "The phonons' mesh has 125 wavevectors, and a listed mode's share of the heat is that of all its equivalent wavevectors together. The modes nearest Γ also stand for the longer waves that the mesh misses, so their shares, and those of the lowest frequencies, depend on the mesh. The four-phonon rates are sampled at random, so the lifetime and share of a mode that is scattered mostly that way can be far off.", "Tunnelling between branches is in the conductivity, and is left out of the shares of the heat and of the medians.", "An element's sites are numbered in the order in which the structure lists them.", "Wavevectors q are in the reciprocal axes of the conventional cell.", "The values leave out spin–orbit coupling.", "The remaining notes are on the crystal's structure and ground state.", "The gap in r²SCAN is typically 20 to 30% too narrow, by our tests."], "structure": {"cell": {"a": 10.963, "c": 7.811}, "sites": [["Ba", "4b", "1/3", "2/3", 0], ["Ba", "6c", 0.2632, 0, 0.2396], ["Re", "6c", 0.3916, 0, 0.7946], ["O", "6c", 0.2965, 0, 0.6165], ["O", "12d", 0.1304, 0.5527, 0.2551], ["O", "12d", 0.1316, 0.3897, 0.9353], ["Cl", "2a", 0, 0, 0.4565]], "relaxed_in": "r²SCAN", "starting_structure": "a calculated one from the Materials Project"}, "values": {"conductivity_W_per_m_K": 0.76, "conductivity_by_axis_W_per_m_K": {"a": 0.71, "b": 0.71, "c": 0.87}, "isotopically_pure_conductivity_W_per_m_K": 0.77, "conductivity_in_100_nm_grains_W_per_m_K": 0.69, "conductivity_by_axis_within_one_100_nm_grain_W_per_m_K": {"a": 0.63, "b": 0.63, "c": 0.82}, "frequency_below_which_heat_is_carried_in_100_nm_grains_cm-1": {"50%": 34, "90%": 371}, "percent_of_heat_by_the_lowest_three_branches_in_100_nm_grains": 60, "lattice_thermal_diffusivity_mm2_per_s": 0.4, "isochoric_heat_capacity_MJ_per_m3_K": 1.92, "heat_carriers": {"median_free_path_nm": 8.5, "median_speed_km_per_s": 1.7, "median_lifetime_ps": 5.6, "percent_of_heat_capacity_that_carries_half_the_heat": 0.72}, "frequency_below_which_heat_is_carried_cm-1": {"50%": 31, "90%": 210}, "percent_of_heat_by_frequency_cm-1": {"0 to 50": 70, "50 to 100": 12, "100 to 150": 6, "150 to 200": 2, "200 to 250": 0, "250 to 300": 0, "300 to 350": 0, "350 to 400": 3, "400 to 450": 3, "over 450": 4}, "percent_of_heat_by_branch": {"1": 21, "2": 27, "3": 18, "4": 2, "5": 1, "6": 2, "7 to 144": 30}, "modes_that_carry_the_most_heat": [{"branch": 3, "at": "q = (1/5, 0, 0)", "equivalent_wavevectors": 6, "frequency_cm-1": 26, "speed_km_per_s": 3.3, "lifetime_ps": 9.9, "percent_of_heat": 9.2}, {"branch": 2, "at": "q = (1/5, 0, 0)", "equivalent_wavevectors": 6, "frequency_cm-1": 14, "speed_km_per_s": 2.0, "lifetime_ps": 26, "percent_of_heat": 8.3}, {"branch": 1, "at": "q = (1/5, 0, 0)", "equivalent_wavevectors": 6, "frequency_cm-1": 13, "speed_km_per_s": 1.8, "lifetime_ps": 23, "percent_of_heat": 6.3}, {"branch": 2, "at": "q = (1/5, 0, 1/5)", "equivalent_wavevectors": 12, "frequency_cm-1": 21, "speed_km_per_s": 1.8, "lifetime_ps": 10, "percent_of_heat": 5.6}, {"branch": 1, "at": "q = (1/5, 0, 1/5)", "equivalent_wavevectors": 12, "frequency_cm-1": 21, "speed_km_per_s": 1.8, "lifetime_ps": 6.2, "percent_of_heat": 3.5}, {"branch": 3, "at": "q = (1/5, 0, 1/5)", "equivalent_wavevectors": 12, "frequency_cm-1": 37, "speed_km_per_s": 2.3, "lifetime_ps": 3.5, "percent_of_heat": 3.2}, {"branch": 3, "at": "q = (0, 0, 1/5)", "equivalent_wavevectors": 2, "frequency_cm-1": 31, "speed_km_per_s": 3.5, "lifetime_ps": 6.4, "percent_of_heat": 3.0}, {"branch": 1, "at": "q = (1/5, 1/5, 1/5)", "equivalent_wavevectors": 12, "frequency_cm-1": 28, "speed_km_per_s": 1.7, "lifetime_ps": 6.0, "percent_of_heat": 2.2}], "heat_capacity_weighted_anharmonic_linewidth_percent_of_frequency": 4.0, "cubic_forces_at_classical_thermal_displacements_percent_of_harmonic": 15, "four_phonon_percent_of_heat_carrying_phonons_scattering": 15, "tunnelling_percent_of_conductivity": 38}, "ground_state": {"method": "r²SCAN", "program": "dft", "energy_above_hull_meV_per_atom": 0, "magnetic_order": "none"}, "notes_on_the_results": {"notes": ["The conductivity would be 12% higher without four-phonon scattering, and unchanged in the relaxation-time approximation.", "Our own correction for the longest sound waves, which phono3py's mesh samples poorly, gives 10% of the conductivity.", "The grains' walls are taken to scatter every phonon. The conductivity in grains includes 0.29 W/(m K) of tunnelling, which was calculated again with the walls' scattering added to the modes' widths. The values by axis within one grain include tunnelling.", "Tunnelling isn't calculated again for the mean values without four-phonon scattering and with one isotope of each element, but is held at 0.29 W/(m K).", "By the fitted force constants, the lowest optical mode at Γ is 41 cm⁻¹, with 40% of its kinetic energy on Re, 38% on Ba (38% on Ba2) and 22% on O (11% on O1); and the lowest mode of the waves that double the cell, at M, is 26 cm⁻¹, moving the atoms mostly along c, with 45% of its kinetic energy on Ba (31% on Ba2 and 14% on Ba1), 38% on Re and 17% on O. Under 40 cm⁻¹ the fit can be off by tens of cm⁻¹, and can hide a weak instability. A mode can be low because its atoms are heavy, so these shares needn't show which atom is held most loosely.", "A separate calculation of its harmonic spectrum, by frozen waves, found no imaginary mode at its own wavevectors."]}, "run_times": {"this_property": ["Drawing of randomly displaced supercells: 3 s on 4 vCPUs (AMD EPYC).", "r²SCAN single point, 34 runs: from 16 s (192 atoms, 1 k-point) to 97 s (192 atoms, 2 k-points) on 16 vCPUs, summing to 26 min.", "r²SCAN DFPT permittivity and Born charges with their ground state (48 atoms, 3×3×3 k-mesh, further k-points of its own for the field's response): 93 s on 16 vCPUs (Intel Xeon).", "phono3py and FourPhonon, phonon Boltzmann transport with three-phonon scattering and randomly sampled four-phonon processes, after a fit of force constants to given forces (48 atoms, 125 three-phonon q-points): 5.4 min on 16 vCPUs (AMD EPYC).", "Together these used 8.8 vCPU-hours."]}}